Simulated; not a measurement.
{"formula": "Li3AmSb2", "space_group": "P-3m1", "property": "lattice thermal conductivity", "of": {"temperature_K": 300}, "method": {"name": "the phonons' Boltzmann equation with three-phonon, four-phonon and isotope scattering but none by electrons or spins, and wave-like tunnelling between branches, on forces from r²SCAN", "program": "The DFT code, phono3py 4.13 and FourPhonon 1.3, with our own scripts for the force constants", "known_error": "In our test on six metals, against the lattice's part in published calculations that have the electrons' scattering, three came within 15% and three were about 2 to 4 times too high, and four carbides and nitrides that we checked for their high values were 4 to 9 times too high."}, "notes": ["The crystal is taken as perfectly ordered, and any mixing of its elements on one kind of site, as in a solid solution, would usually lower the conductivity, and greatly if their masses differ widely.", "The conductivity is a mean over directions, for the perfect lattice as it is at 0 K, whether or not that survives to this temperature.", "The force constants were fitted to the forces in 62 randomly displaced supercells, without the long-range forces of Born charges, which need a gap.", "The forces are those of the antiferromagnetic state that was calculated, at 0 K. Heat that the spins carry is left out, and so is their scattering of phonons. That scattering would lower the lattice's part, above all where the spins are disordered.", "In r²SCAN the crystal has no gap, or one of under 0.1 eV. Heat that electrons carry, which is most of a good metal's, is left out, and so is their scattering of phonons. In our test, InAs, InSb and black phosphorus, whose calculated gaps are under 0.1 eV, came within 13% of their measured conductivities. Cu, TiC and θ-TaN came within 15% of the lattice's part in published calculations that have that scattering, but W was 4 times as high. Al was about 2 to 3.5 times as high as published even without it. TiN, HfN, TaC and NbC, which were checked for their high values, were 4 to 9 times as high as published lattice parts.", "The strongest bonds set the cubic forces' share, which says little of a loosely held atom.", "The carriers' medians are weighted by the heat that each mode carries, and that of the free path needn't be the product of the other two. These medians follow whichever modes still carry the heat, so more scattering can raise them.", "Branches are counted from the lowest at each wavevector.", "The phonons' mesh has 2,025 wavevectors, and a listed mode's share of the heat is that of all its equivalent wavevectors together. The modes nearest Γ also stand for the longer waves that the mesh misses, so their shares, and those of the lowest frequencies, depend on the mesh. The four-phonon rates are sampled at random, so the lifetime and share of a mode that is scattered mostly that way can be far off.", "Tunnelling between branches is in the conductivity, and is left out of the shares of the heat and of the medians.", "The heat capacity and the diffusivity too are the vibrations' alone.", "The supercells' electrons are smeared by 0.2 eV, which weakens any anomaly that comes from the Fermi surface.", "Am is taken as one isotope, and the defects that radioactive decay leaves in a real crystal, which lower its conductivity, are left out.", "Wavevectors q are in the reciprocal axes of the conventional cell.", "The vibrations are calculated without spin–orbit coupling, which can shift them with such heavy atoms.", "We haven't tested the vibrations of any compound of Np, Pu, Am or Cm against measurement.", "The remaining notes are on the crystal's structure and ground state.", "Nearly all the compounds of Am from which the hull is built are copies of like elements' compounds, so a missing competing phase is likelier than usual.", "A partly filled 5f shell has several states in r²SCAN, and a calculation can end in one that is up to 0.1 eV per atom above the lowest, with another gap and another ranking of the magnetic orders. In our tests, r²SCAN's volumes for metals with moments on americium ran from 4 to 15% too large. In our tests against measurement, r²SCAN bound trivalent americium too weakly, by about 0.8 eV for each Am atom, and tetravalent by 0.4. So it can make americium divalent where it really isn't.", "The ground state's moments on americium are the spins alone, without the orbital moments that spin–orbit coupling brings. In trivalent americium, the usual kind, the orbital moment cancels the spin, so americium may really have no moment.", "DFT can miss strong correlation in the 5f bands of americium, so the real states at the Fermi level may be quite different.", "r²SCAN can give a metal moments that are too large, or that the real one lacks, and can choose the wrong order."], "caution": "Some of these results are doubtful; see the notes after them.", "structure": {"cell": {"a": 4.606, "c": 7.29}, "sites": [["Li", "1a", 0, 0, 0], ["Li", "2d", "1/3", "2/3", 0.147], ["Am", "1b", 0, 0, 0.5], ["Sb", "2d", "1/3", "2/3", 0.7527]], "relaxed_in": "r²SCAN", "starting_structure": "a guess, made by putting other elements into another crystal's structure, with its cell estimated from like compounds, by learned potentials and a fit to DFT's volumes"}, "values": {"conductivity_W_per_m_K": 4.3, "conductivity_by_axis_W_per_m_K": {"a": 4.5, "b": 4.5, "c": 4.0}, "isotopically_pure_conductivity_W_per_m_K": 4.4, "conductivity_in_100_nm_grains_W_per_m_K": 2.6, "conductivity_by_axis_within_one_100_nm_grain_W_per_m_K": {"a": 2.9, "b": 2.9, "c": 2.0}, "frequency_below_which_heat_is_carried_in_100_nm_grains_cm-1": {"50%": 46, "90%": 78}, "percent_of_heat_by_the_lowest_three_branches_in_100_nm_grains": 89, "lattice_thermal_diffusivity_mm2_per_s": 2.6, "isochoric_heat_capacity_MJ_per_m3_K": 1.7, "heat_carriers": {"median_free_path_nm": 54, "median_speed_km_per_s": 1.9, "median_lifetime_ps": 30, "percent_of_heat_capacity_that_carries_half_the_heat": 1.2}, "frequency_below_which_heat_is_carried_cm-1": {"50%": 38, "90%": 63}, "percent_of_heat_by_frequency_cm-1": {"0 to 20": 13, "20 to 30": 21, "30 to 40": 22, "40 to 50": 16, "50 to 60": 15, "60 to 70": 6, "70 to 80": 2, "80 to 90": 2, "over 90": 3}, "percent_of_heat_by_branch": {"1": 29, "2": 32, "3": 31, "4": 2, "5": 2, "6": 1, "7 to 18": 2}, "modes_that_carry_the_most_heat": [{"branch": 3, "at": "q = (0, 0, 1/9)", "equivalent_wavevectors": 2, "frequency_cm-1": 17, "speed_km_per_s": 3.4, "lifetime_ps": 330, "percent_of_heat": 4.8}, {"branch": 3, "at": "q = (1/15, 0, 0)", "equivalent_wavevectors": 6, "frequency_cm-1": 21, "speed_km_per_s": 3.7, "lifetime_ps": 83, "percent_of_heat": 4.3}, {"branch": 2, "at": "q = (0, 1/15, 1/9)", "equivalent_wavevectors": 6, "frequency_cm-1": 16, "speed_km_per_s": 2.2, "lifetime_ps": 180, "percent_of_heat": 2.7}, {"branch": 3, "at": "q = (1/15, 0, 1/9)", "equivalent_wavevectors": 6, "frequency_cm-1": 24, "speed_km_per_s": 3.1, "lifetime_ps": 66, "percent_of_heat": 2.0}, {"branch": 2, "at": "q = (1/15, 1/15, 1/9)", "equivalent_wavevectors": 12, "frequency_cm-1": 24, "speed_km_per_s": 2.6, "lifetime_ps": 55, "percent_of_heat": 2.0}, {"branch": 1, "at": "q = (1/15, 1/15, 1/9)", "equivalent_wavevectors": 12, "frequency_cm-1": 21, "speed_km_per_s": 2.3, "lifetime_ps": 61, "percent_of_heat": 1.8}, {"branch": 1, "at": "q = (1/15, 0, 1/9)", "equivalent_wavevectors": 6, "frequency_cm-1": 16, "speed_km_per_s": 2.4, "lifetime_ps": 93, "percent_of_heat": 1.8}, {"branch": 3, "at": "q = (0, 1/15, 1/9)", "equivalent_wavevectors": 6, "frequency_cm-1": 28, "speed_km_per_s": 3.5, "lifetime_ps": 42, "percent_of_heat": 1.7}], "heat_capacity_weighted_anharmonic_linewidth_percent_of_frequency": 2.9, "that_linewidth_without_four_phonon_scattering_percent": 1.3, "cubic_forces_at_classical_thermal_displacements_percent_of_harmonic": 24, "four_phonon_percent_of_heat_carrying_phonons_scattering": 18, "tunnelling_percent_of_conductivity": 2}, "ground_state": {"method": "r²SCAN", "program": "dft", "energy_above_hull_meV_per_atom": 1, "magnetic_order": "antiferromagnetic"}, "notes_on_the_results": {"notes": ["Its phonons live so long that scattering by electrons, which is left out, may well dominate. So the conductivity may be several times too high, and fall too fast with temperature.", "The conductivity would be 24% higher without four-phonon scattering, and 2% higher in the relaxation-time approximation.", "Our own correction for the longest sound waves, which phono3py's mesh samples poorly, gives 10% of the conductivity.", "The grains' walls are taken to scatter every phonon. The conductivity in grains includes 0.10 W/(m K) of tunnelling, which was calculated again with the walls' scattering added to the modes' widths. The values by axis within one grain include tunnelling.", "By the fitted force constants, the lowest optical mode at Γ is 86 cm⁻¹, moving the atoms mostly perpendicular to c, with 97% of its kinetic energy on Sb; and the lowest mode of the waves that double the cell, at A, is 36 cm⁻¹, moving the atoms mostly perpendicular to c, with 61% of its kinetic energy on Am and 38% on Sb. Under 40 cm⁻¹ the fit can be off by tens of cm⁻¹, and can hide a weak instability. A mode can be low because its atoms are heavy, so these shares needn't show which atom is held most loosely.", "A separate calculation of its harmonic spectrum, by frozen waves, found no imaginary mode at its own wavevectors."]}, "run_times": {"this_property": ["Drawing of randomly displaced supercells: 1 s on 4 vCPUs (AMD EPYC).", "r²SCAN single point, 66 runs (spin-polarised): from 2.1 min (36 atoms, 24 k-points) to 31 min (60 atoms, 48 k-points) on 16 vCPUs (Intel Xeon), summing to 8.6 h.", "phono3py and FourPhonon, phonon Boltzmann transport with three-phonon scattering and randomly sampled four-phonon processes, after a fit of force constants to given forces (6 atoms, 2,025 three-phonon q-points): 3.2 min on 16 vCPUs (AMD EPYC).", "Together these used 139 vCPU-hours."]}}